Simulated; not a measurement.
{"film": "Rh", "face": "Rh(100)", "precursor": "Rh(EtCp)(chd)", "co_reactants": ["N2H4"], "abbreviations": {"EtCpH": "1-ethylcyclopentadiene, C7H10", "EtCp": "ethylcyclopentadienyl, C7H9", "chd": "1,3-cyclohexadiene, C6H8", "C6H6": "benzene, C6H6"}, "about": "A calculated cycle of thermal atomic layer deposition (ALD), in growth on one face of the film itself, so it says nothing of nucleation on another material. Its values are calculated, and use a measurement only where they say so. The precursor and the process may never have been tried, and volatility wasn't calculated. * marks an adsorbed species, (g) a gas and (s) a solid. Formulas show which atoms are joined, and no multiple bonds.", "caveat": "In rev-vdW-DF2's tests of this slab with Cl, CO and an adatom, a finer k-mesh than the energies' moved an energy of adsorption by up to 0.01 eV (0.6%), a wider cell (where the site was the same) by 0.007 eV (0.4%), and more held layers by 0.02 eV (1.1%), where the percentages are of those energies' mean size.", "series": ["Thermal ALD on Rh(100) with N2H4, in which the metal's precursor changes", "Thermal ALD on Rh(100) from Rh(EtCp)(chd), in which the co-reactant changes", "Thermal ALD from Rh(EtCp)(chd) and N2H4, in which the film or its face changes"], "conditions": "Rh(EtCp)(chd) at 10 Pa for 2 s, then N2H4 at 100 Pa for 10 s, each followed by 5 s in vacuum.", "method": {"slab": "The slab was cut from the crystal at rev-vdW-DF2's lattice (a = 3.811 Å), and is 7.6 Å thick, with its lowest 60% of atoms held. In rev-vdW-DF2 its surface energy is 14% above that of the lowest face that was tried, (111).", "dft": "Plane-wave PAW DFT in our DFT code. Each adsorbed fragment and each step was calculated alone on a slab about 11 to 14 Å wide. Learned potentials proposed poses and paths, and rev-vdW-DF2 gave the structures and the adsorbates' harmonic vibrations. r²SCAN+rVV10, optB88-vdW and RPBE are single points on those. optB88-vdW is close kin to rev-vdW-DF2, so their agreement shows little. RPBE has no dispersion, and can leave a molecule unbound on those structures, which acts as a false barrier to its landing, so its kinetics means little for bulky precursors.", "network": "The steps were listed by rule: the loss of each ligand, the scissions of small fragments, chosen transfers of H and of ligands, and the ways to volatile products. A step outside that list may be faster. A metal complex or silane that any of our cycles doses is taken only in the pose in which it lands, even where a step makes it on the face. Some have a form that is lower by 0.2 to about 2 eV, so such a step can be far too slow. A larger ligand breaks down only by the one or two routes that a rough search with the learned potential PET-MAD found easiest, and takes H in one order. That choice matters: for one Ru precursor, adding other cycles' carbon fragments cut the growth 7 to 600 times, and the precursor's own deposition thousands of times.", "rates": "Harmonic transition-state theory, on the adsorbates' own modes less a saddle's lowest, with those under 50 cm⁻¹ raised to that, and ideal gases with their full entropy. There's no tunnelling, and equivalent paths count once. Diffusion and a molecule's landing in its adsorbed state are assumed to have no barrier. An atom joins or leaves a solid, with no barrier, as a bare adatom. On a flat face a lone one usually lies well above the solid, so the last ligand may leave more easily at a real step or island. A metal atom can also do so with one of the face's O, as at a kink, and in a further run with one halogen. Either can give etching, which may or may not be real. Where DFT's layers of a compound film's own elements, or of Al or Zn, gather into islands, atoms also pass straight between those and the solids, which can speed etching as well as growth, though a step's values are a lone adatom's. Other atoms first have to leave theirs.", "simulation": "Our own mean-field rate equations, with 15 sites a nm² and nothing fitted to measurements, ran from the clean face for up to 100 cycles. Residues can go on building up for thousands, so even a growth that isn't marked as still changing may later fall, or stop. By-products never return, one with a metal, Si or B but no C or H leaves no faster than its vapour pressure in that functional allows (where it isn't also a reactant, and the calculated solids and 100 Pa of O2 can make it up; RPBE's is often many powers of ten above the others', and can give false etching), and the face keeps its structure. In a cycle, residues stay on top and block the face, and a solid that their chemical potentials favour is only noted. The precursor was also run by itself, on the steps that all its cycles on this face share, and once more with its metal's carbides, nitrides, oxides and phosphides free to grow and one atomic layer of the film within reach. Any carbon of its own can also become graphite, with no barrier, in a third such run, and in no other. In those three its own O, and its N except on a nitride, are crowded as its other fragments are. No other solid has a surface of its own, so the model can miss the growth of an oxide that ends a real window. The cycles ended sooner only where they repeated exactly, or were very slow to integrate. Any others are marked as still changing if their deposit varied by over 5% plus 0.005 atoms a nm² in the last 30, unless they swing. A swing's mean can depend on the time steps. Bare foreign adatoms that are under 1e-20 a site name no solid, unless the face also holds islands of them, or bare carbon chains.", "crowding": "A fragment's binding weakens as in DFT's layers of it, or of one with the same two or more atoms other than H, and steeply beyond the densest, which a small cell can make too sharp for a large ligand. Any other, and NH3, is raised by the layer's spreading pressure times its van der Waals footprint, and if it's volatile by at most its binding. Any attraction in DFT's layers is left out, unless single atoms gather into islands. A gas with a calculated vapour pressure counts as volatile above 1e-4 Pa, a sharp switch that can itself start or stop the growth. Only this cycle's own layers lend their curves, so another cycle on this face may crowd the same fragment differently. A molecule that may lie on top of the layer takes almost no room, so one that evaporates slowly can pile up past a layer. A metal complex's saddle is raised as its reactants are, and any other by the mean of its two sides. There are no hydrogen bonds between unlike species, so NH3 and H2O are hindered too much. In 5678 of our rev-vdW-DF2 calculations of a fragment or a saddle in a layer of another, made after this rule was chosen, the mean rise was 0.52 eV, and 0.80 eV by this rule, whose mean error was 0.50 eV (77% of the rises' mean size). 40% of those layers were of O, CO, Cl or F, and 75% on pure metals. A full layer can jam, since a step's products need their whole size in it, which can give a false lack of growth. Growth can be very sensitive to those sizes: making one residue 7% smaller cut one cycle's a hundredfold, and giving fragments that differ only in H their own sizes, in place of one, moved some onsets by over 200 K, in several functionals alike. The model also assumes that H crowds only H, that bare metal atoms crowd only each other, that a co-reactant's own O, N, halogen, Si, B, Al or Zn species crowd only each other (but for O beside a halide or oxide precursor), and that all the rest crowd each other. In DFT's layers those groups do crowd each other. The assumption stands in for a real layer's defects and for reactions on top of it, so the groups' amounts can add up to more than a real face holds. One further run has a single group. Where a layer was calculated in two cells, and its lone fragment binds more strongly in the wider one than in the narrower, that gain is left out, as is any smaller repulsion."}, "checks_against_measurements": ["This model missed our pass mark against published processes (70% of each outcome right, and temperatures within 50 K, better than guessing their median and 75% in order). So did an earlier version, whose cases guided its changes. It ran at its own doses, on flat faces, and is fitted to no case, but wasn't built blind to any. Growth counted, self-limited or not, at any temperature that the paper tried, unless one foreign solid stayed favoured. The figures are rev-vdW-DF2's. Its new cases are too few for a pass. Of 6 processes that grew the metal, it grew it in 3, but all of those are just old cases with one more dose. In 6 that grew an oxide or a nitride, it grew no metal, but nothing else either. For 7 precursors, its temperatures of decomposition were a mean 219 K from the published ones (42% of the absolute temperature; +162 K with its sign), or 120 K (23%; +40 K) if their carbon can become graphite, against 85 K for guessing their median. Many of the published ones are only upper bounds, and one is disputed. On the old cases, which are no test of the changes, it grew the metal in 19 of the 24 that did (RPBE in 4, and rev-vdW-DF2 in 2 if every adsorbate crowds every other), and wrongly in 3 of the 11 that didn't. It was off by 78 K (16%; +58 K) in 18 lowest reported temperatures of growth, against 47 K for guessing, and by 267 K (50%; +255 K) in 8 of decomposition, or 126 K (24%; +37 K) with graphite, against 86 K. Temperatures outside 50 to 650 °C count as those ends, and without graphite 9 of the 15 precursors didn't decompose below 650 °C. Most of the processes that grew the metal burn the ligands of Ru, Rh or Ir, and none confirms the model's growth from a chloride, or of a silicide or an aluminide.", "The model also missed our pass mark on published processes for Co, Cu, Ni, Pt, W and four nitrides, with no silicide or aluminide among them. They were listed beforehand, but the model was then changed after runs on closely related cycles, and a few weren't calculated. In rev-vdW-DF2 it grew the metal in 13 of 15 that did (7 if every adsorbate crowds every other, and 4 in RPBE), though two of those were only a Cu precursor's own decomposition. The count stayed at 13 until more of nitrogen's steps were added, which made it 14, but that came after these results had been seen, so the gain is no test. It grew the metal in just 2 of 12 more that had been set aside as poorer tests. It grew a conducting nitride in 2 of 10 that did, and only from 450 °C. Of 28 that gave an oxide, another nitride or nothing, it wrongly grew the conductor in 11 (4 with that crowding), and nothing in 14. With O₂ or O₃ as the only co-reactant, all 12 processes of Co, Cu, Ni and W really gave oxides, but it gave the metal in 7. It was off by a mean 122 K (23% of the absolute temperature; +89 K with its sign) in 11 lowest reported temperatures of growth, most of all on the nitrides, against 79 K for guessing their median. In 11 temperatures of decomposition, many only bounds and none on Cu or Ni, it was off by 264 K (51%; +264 K), or 135 K (26%; +84 K) with graphite, against 66 K. Those figures count as 650 °C the 2 that didn't grow below that, and the 7 that didn't decompose (1 with graphite).", "Against the tabulated enthalpies of 26 whole reactions of 12 precursors (halides, carbonyls and RuO₄), for each molecule of precursor, the mean absolute error was 1.57 eV (47% of the mean size) in rev-vdW-DF2, 1.59 (47%) in r²SCAN+rVV10, 1.94 (57%) in optB88-vdW and 1.76 (52%) in RPBE. Every one was too far uphill in every method, so the methods' spread doesn't show this error. VASP repeated three of them in all but RPBE, and was a further 0.05 to 0.36 eV uphill (2% to 13% of the error). In rev-vdW-DF2, 93 differences between them of over 0.3 eV (5.1 on average) were 15% off, and 95% had the right sign. So rev-vdW-DF2 missed our pass mark (0.5 eV and 15%). For 3 that burn two precursors' ligands, the mean absolute error was 5.53 eV (8.9% of the mean size) in rev-vdW-DF2, 4.46 (7.1%) in r²SCAN+rVV10, 5.67 (9.1%) in optB88-vdW and 4.88 (7.8%) in RPBE. So rev-vdW-DF2 missed our pass mark (the same).", "Against 15 barriers of small molecules on Ru, Rh, Ir and NiAl, derived from measurements (three are those of functionals that match molecular beams, one of them RPBE), the mean absolute error was 0.41 eV (46% of the mean size) in rev-vdW-DF2, 0.50 (55%) in r²SCAN+rVV10, 0.35 (39%) in optB88-vdW and 0.16 (18%) in RPBE. On average rev-vdW-DF2 put the 7 from the gas 0.56 eV (77%) too low, the 5 splittings on the surface 0.29 eV (31%) too low and the 3 recombinations 0.28 eV (22%) too high. In rev-vdW-DF2, 29 differences between them of over 0.2 eV (0.87 on average) were 58% off, and 86% had the right sign. So rev-vdW-DF2 missed our pass mark (0.2 eV and 25%, with differences under 50% off and 85% right in sign). RPBE met it. Trends between faces are barely tested. No measured case had a halogen, a precursor or a large ligand, or was on Mo or a silicide.", "Against 9 binding energies of H, O and small molecules on Ru, Rh and Ir, derived from measurements, the mean absolute error was 0.33 eV (29% of the mean size) in rev-vdW-DF2, 0.49 (43%) in r²SCAN+rVV10, 0.33 (29%) in optB88-vdW and 0.29 (25%) in RPBE. In rev-vdW-DF2, all of them were too strong. RPBE's error is mostly that of NH₃ and two alkanes, which it binds too weakly or not at all. In rev-vdW-DF2, 7 differences between them of over 0.2 eV (0.61 on average) were 25% off, and 100% had the right sign. So rev-vdW-DF2 missed our pass mark (0.2 eV and 25%, with differences under 50% off and 85% right in sign). Trends between faces are barely tested. No measured case had a halogen, a precursor or a large ligand, or was on Mo or a compound."], "this_network": {"fragments": 95, "steps": {"with a saddle": 121, "with no saddle on their lowest proposed path": 1, "with an estimated top": 4}, "layers": 13}, "how_steps_are_given": "Each functional's list is the reaction energy and the barrier (electronic, in eV), and log10 of the rate constant per second at 200, 300 and 400 °C. All are for the bare face, and count from reactants that lie apart, so crowding changes them. A rate is the constant times each reactant's coverage, and a landing's is for one site at its dose's pressure. The bonds and the prefactor are rev-vdW-DF2's, and the prefactor goes with the electronic barrier at 300 °C. The lists of fastest steps rank only scissions, chosen transfers and desorption, and not additions or most other reverse steps, which may be faster.", "cycle": {"simulation": "rev-vdW-DF2's at 400 °C", "outcome": "self-limited growth", "its mean cycle's balance for each Rh atom, to two figures, without traces but with side reactions, which an endless supply of gas can make huge": "Rh(EtCp)(chd)(g) + 200000 N2H4(g) → Rh(s) + 0.97 C6H6(g) + 0.14 NHNH(g) + 7.2 HCN(g) + 400000 H2(g) + 200000 N2(g) + 110 NH3(g)", "route": "One closed route along that cycle's net flows, for one unit of Rh. Others run beside it, so its net reaction needn't be the balance.", "net": {"reaction": "Rh(EtCp)(chd)(g) + 7/2 N2H4(g) → Rh(s) + C6H6(g) + 7 HCN(g) + 9 H2(g)", "electronic energy, and free energy at 200, 300 and 400 °C with each gas at 1 bar, in eV": {"rev-vdW-DF2": [8.49, -2.33, -4.07, -5.84], "r²SCAN+rVV10": [9.8, -1.01, -2.76, -4.53], "optB88-vdW": [7.65, -3.16, -4.91, -6.68], "RPBE": [6.9, -3.91, -5.65, -7.42]}, "agreement": "The functionals agree on the sign at 300 °C, where they differ by up to 2.89 eV, or 66% of its mean size.", "by_other_methods": {"about": "Enthalpy at 298 K, partly from measurement. The gases and the solid's free atoms are in each method, in Gaussians, with rev-vdW-DF2's vibrations. The atoms condense by their elements' measured enthalpies of sublimation (CRC Handbook, 2000), and a compound forms from its elements in rev-vdW-DF2. It has no spin–orbit coupling, whose lowering of a heavy atom would put deposition further downhill. No rate or simulation uses it. Against the tabulated enthalpies of 12 reductions of gaseous halides and oxides by H₂, the mean absolute error was 0.46 eV (20% of the mean size) in ωB97M-V, 0.55 (23%) in ωB97M(2) and 0.35 (15%) in CCSD(T). So ωB97M-V missed our pass mark (0.5 eV and 15%). On the 26 reactions by which the slabs' methods were checked, the mean absolute error was 0.72 eV (21% of the mean size) in ωB97M-V, 0.85 (25%) in ωB97M(2) and 0.32 (9.4%) in CCSD(T). On the 3 that burn ligands, the mean absolute error was 1.68 eV (2.7% of the mean size) in ωB97M-V, 1.68 (2.7%) in ωB97M(2) and 0.32 (2.1%) in CCSD(T) (on the 1 that gave a value). No scored case had Rh or Ir.", "enthalpy_at_25_°C_eV": {"CCSD(T)": 5.04, "ωB97M-V": 5.64, "ωB97M(2)": 5.68}}}, "doses": [{"dose": "Rh(EtCp)(chd)", "sum": "Rh(EtCp)(chd)(g) → Rh(s) + C6H6(g) + 11/2 H2(g) + 7 C*", "steps": [{"step": "Rh(EtCp)(chd)(g) → Rh(EtCp)(chd)*", "rev-vdW-DF2": [-1.87, 0.0, 3.7, 3.6, 3.6], "r²SCAN+rVV10": [-2.33, 0.0, 3.7, 3.6, 3.6], "optB88-vdW": [-1.86, 0.0, 3.7, 3.6, 3.6], "RPBE": [0.2, 0.2, -2.8, -2.4, -2.1]}, {"step": "Rh(EtCp)(chd)* → Rh(cyclo[C(CHCH3)CHCHCHCH])(chd)* + H*", "rev-vdW-DF2": [-3.17, 0.27, 10.9, 11.3, 11.5], "r²SCAN+rVV10": [-3.58, 0.23, 11.4, 11.6, 11.8], "optB88-vdW": [-3.04, 0.35, 10.0, 10.5, 10.9], "RPBE": [-1.83, 0.38, 9.8, 10.3, 10.7], "bonds_at_the_saddle": "C–H 1.40 Å", "log10_prefactor": 13.6}, {"step": "Rh(cyclo[C(CHCH3)CHCHCHCH])(chd)* → Rh(chd)* + cyclo[C(CHCH3)CHCHCHCH]*", "note": "Its top is the highest of several saddles.", "rev-vdW-DF2": [-0.14, 7.7, 8.6, 9.2], "r²SCAN+rVV10": [-0.11, 0.56, 6.9, 7.9, 8.6], "optB88-vdW": [-0.19, 0.43, 8.2, 9.0, 9.6], "RPBE": [-0.35, 0.41, 8.4, 9.2, 9.7], "bonds_at_the_saddle": "Rh–C 2.36 Å", "log10_prefactor": 12.8}, {"step": "Rh(chd)* → Rh(cyclo[CH2CHCHCHCHCH])* + H*", "rev-vdW-DF2": [-0.57, 0.77, 5.8, 7.1, 8.0], "r²SCAN+rVV10": [-0.71, 0.79, 5.7, 7.0, 7.9], "optB88-vdW": [-0.49, 0.83, 5.2, 6.6, 7.6], "RPBE": [-0.19, 0.74, 6.2, 7.4, 8.3], "bonds_at_the_saddle": "C–H 1.45 Å", "log10_prefactor": 13.9}, {"step": "Rh(cyclo[CH2CHCHCHCHCH])* → Rh* + cyclo[CH2CHCHCHCHCH]*", "rev-vdW-DF2": [-0.18, 0.28, 9.4, 10.0, 10.4], "r²SCAN+rVV10": [-0.13, 0.3, 9.2, 9.8, 10.2], "optB88-vdW": [-0.21, 0.25, 9.7, 10.2, 10.6], "RPBE": [-0.29, 0.24, 9.8, 10.3, 10.7], "bonds_at_the_saddle": "Rh–C 3.33 Å", "log10_prefactor": 12.4}, {"step": "cyclo[C(CHCH3)CHCHCHCH]* → cyclo[C(CHCH2)CHCHCHCH]* + H*", "rev-vdW-DF2": [-0.33, 0.39, 9.8, 10.3, 10.7], "r²SCAN+rVV10": [-0.42, 0.36, 10.1, 10.6, 10.9], "optB88-vdW": [-0.26, 0.49, 8.8, 9.5, 9.9], "RPBE": [-0.12, 0.58, 7.8, 8.7, 9.2], "bonds_at_the_saddle": "C–H 1.48 Å", "log10_prefactor": 13.8}, {"step": "cyclo[C(CHCH2)CHCHCHCH]* → cyclo[C(CHCH)CHCHCHCH]* + H*", "rev-vdW-DF2": [0.02, 0.51, 8.8, 9.5, 10.0], "r²SCAN+rVV10": [-0.06, 0.47, 9.1, 9.8, 10.2], "optB88-vdW": [0.1, 0.6, 7.8, 8.7, 9.3], "RPBE": [0.15, 0.63, 7.4, 8.4, 9.0], "bonds_at_the_saddle": "C–H 1.62 Å", "log10_prefactor": 13.9}, {"step": "cyclo[C(CHCH)CHCHCHCH]* → CHCHCHCHCCHCH*", "rev-vdW-DF2": [0.38, 1.03, 2.5, 4.4, 5.7], "r²SCAN+rVV10": [0.31, 1.04, 2.4, 4.3, 5.6], "optB88-vdW": [0.37, 1.08, 2.0, 4.0, 5.3], "RPBE": [0.39, 1.07, 2.1, 4.1, 5.4], "bonds_at_the_saddle": "C–C 2.01 Å", "log10_prefactor": 13.4}, {"step": "cyclo[CH2CHCHCHCHCH]* → C6H6* + H*", "rev-vdW-DF2": [-0.82, 0.22, 10.7, 11.0, 11.2], "r²SCAN+rVV10": [-0.93, 0.18, 11.1, 11.3, 11.5], "optB88-vdW": [-0.77, 0.28, 10.1, 10.5, 10.8], "RPBE": [-0.71, 0.29, 10.0, 10.4, 10.7], "bonds_at_the_saddle": "C–H 1.22 Å", "log10_prefactor": 12.9}, {"step": "CHCHCHCHCCHCH* → CHCHCCHCHCHC* + H*", "rev-vdW-DF2": [-0.17, 0.56, 9.3, 10.1, 10.7], "r²SCAN+rVV10": [-0.25, 0.55, 9.3, 10.1, 10.7], "optB88-vdW": [-0.06, 0.67, 8.1, 9.1, 9.8], "RPBE": [-0.08, 0.64, 8.4, 9.4, 10.0], "bonds_at_the_saddle": "C–H 1.49 Å", "log10_prefactor": 15.0}, {"step": "CHCHCCHCHCHC* → CCHCHCHC* + C2H2*", "rev-vdW-DF2": [-0.16, 1.15, 1.5, 3.5, 5.0], "r²SCAN+rVV10": [-0.28, 1.15, 1.5, 3.5, 5.0], "optB88-vdW": [-0.13, 1.17, 1.3, 3.4, 4.9], "RPBE": [-0.19, 1.14, 1.6, 3.7, 5.1], "bonds_at_the_saddle": "C–C 2.00 Å", "log10_prefactor": 13.7}, {"step": "C6H6* → C6H6(g)", "rev-vdW-DF2": [2.91, 2.91, -13.9, -8.6, -4.8], "r²SCAN+rVV10": [3.36, 3.36, -18.7, -12.5, -8.2], "optB88-vdW": [2.76, 2.76, -12.3, -7.2, -3.7], "RPBE": [1.21, 1.21, 4.2, 6.4, 7.9], "log10_prefactor": 17.0}, {"step": "CCHCHCHC* → CHCHCHC* + C*", "rev-vdW-DF2": [-0.36, 1.26, 0.3, 2.6, 4.2], "r²SCAN+rVV10": [-0.42, 1.39, -1.1, 1.4, 3.2], "optB88-vdW": [-0.25, 1.26, 0.4, 2.6, 4.2], "RPBE": [-0.29, 1.15, 1.5, 3.5, 5.0], "bonds_at_the_saddle": "C–C 2.04 Å", "log10_prefactor": 13.7}, {"step": "CHCHCHC* → CCHCHC* + H*", "rev-vdW-DF2": [-0.41, 0.32, 11.2, 11.6, 12.0], "r²SCAN+rVV10": [-0.52, 0.28, 11.6, 12.0, 12.2], "optB88-vdW": [-0.32, 0.41, 10.3, 10.8, 11.3], "RPBE": [-0.34, 0.38, 10.6, 11.1, 11.5], "bonds_at_the_saddle": "C–H 1.48 Å", "log10_prefactor": 14.4}, {"step": "CCHCHC* → CHCHC* + C*", "rev-vdW-DF2": [0.09, 1.32, -0.6, 1.8, 3.5], "r²SCAN+rVV10": [-0.02, 1.3, -0.4, 1.9, 3.6], "optB88-vdW": [0.11, 1.35, -0.9, 1.6, 3.3], "RPBE": [0.13, 1.38, -1.2, 1.3, 3.0], "bonds_at_the_saddle": "C–C 1.78 Å", "log10_prefactor": 13.4}, {"step": "CHCHC* → C2H2* + C*", "rev-vdW-DF2": [-1.18, 0.28, 10.6, 11.0, 11.3], "r²SCAN+rVV10": [-1.29, 0.26, 10.9, 11.2, 11.5], "optB88-vdW": [-1.09, 0.41, 9.1, 9.8, 10.3], "RPBE": [-1.07, 0.4, 9.3, 10.0, 10.4], "bonds_at_the_saddle": "C–C 1.74 Å", "log10_prefactor": 13.5}, {"step": "C2H2* → CHC* + H*", "times": "2", "rev-vdW-DF2": [0.09, 0.79, 6.3, 7.5, 8.4], "r²SCAN+rVV10": [-0.01, 0.75, 6.7, 7.9, 8.7], "optB88-vdW": [0.17, 0.86, 5.4, 6.9, 7.9], "RPBE": [0.16, 0.84, 5.7, 7.1, 8.1], "bonds_at_the_saddle": "C–H 1.54 Å", "log10_prefactor": 14.5}, {"step": "CHC* → C2* + H*", "times": "2", "rev-vdW-DF2": [0.84, 1.5, -1.5, 1.1, 2.9], "r²SCAN+rVV10": [0.73, 1.49, -1.4, 1.2, 3.0], "optB88-vdW": [0.82, 1.49, -1.4, 1.1, 3.0], "RPBE": [0.9, 1.55, -2.1, 0.6, 2.5], "bonds_at_the_saddle": "C–H 1.63 Å", "log10_prefactor": 14.3}, {"step": "C2* → 2 C*", "times": "2", "rev-vdW-DF2": [-1.88, 0.79, 4.3, 5.7, 6.7], "r²SCAN+rVV10": [-2.01, 0.79, 4.3, 5.7, 6.7], "optB88-vdW": [-1.68, 0.91, 3.0, 4.6, 5.8], "RPBE": [-1.75, 0.85, 3.7, 5.2, 6.3], "bonds_at_the_saddle": "C–C 1.80 Å", "log10_prefactor": 12.7}, {"step": "2 H* → H2*, with no saddle by assumption", "times": "11/2", "note": "Many starts of H2* fell apart as they relaxed on the learned potential PET-MAD, so the simulation lets it split and rejoin with no saddle, beside any path that has one. DFT didn't test that.", "reaction_energy_eV": {"rev-vdW-DF2": 0.99, "r²SCAN+rVV10": 1.2, "optB88-vdW": 0.89, "RPBE": 0.8}}, {"step": "H2* → H2(g)", "times": "11/2", "rev-vdW-DF2": [0.05, 0.05, 11.3, 11.2, 11.2], "r²SCAN+rVV10": [0.08, 0.08, 11.0, 11.0, 11.0], "optB88-vdW": [0.07, 0.07, 11.1, 11.1, 11.1], "RPBE": [-0.05, 0.0, 12.4, 12.1, 11.9], "log10_prefactor": 11.7}, {"step": "Rh* → Rh(s)", "reaction_energy_eV": {"rev-vdW-DF2": -0.83, "r²SCAN+rVV10": -0.84, "optB88-vdW": -0.76, "RPBE": -0.67}}]}, {"dose": "N2H4", "sum": "7/2 N2H4(g) + 7 C* → 7 HCN(g) + 7/2 H2(g)", "steps": [{"step": "N2H4(g) → N2H4*", "times": "7/2", "rev-vdW-DF2": [-1.68, 0.0, 5.2, 5.1, 5.1], "r²SCAN+rVV10": [-1.89, 0.0, 5.2, 5.1, 5.1], "optB88-vdW": [-1.65, 0.0, 5.2, 5.1, 5.1], "RPBE": [-0.76, 0.0, 5.2, 5.1, 5.1]}, {"step": "N2H4* → NH2NH* + H*", "times": "7/2", "rev-vdW-DF2": [-0.39, 0.78, 6.8, 7.9, 8.7], "r²SCAN+rVV10": [-0.5, 0.8, 6.6, 7.7, 8.5], "optB88-vdW": [-0.36, 0.82, 6.4, 7.5, 8.4], "RPBE": [-0.23, 0.87, 5.8, 7.1, 8.0], "bonds_at_the_saddle": "N–H 1.52 Å", "log10_prefactor": 14.7}, {"step": "NH2NH* → NHNH* + H*", "times": "7/2", "rev-vdW-DF2": [-0.76, 0.62, 8.0, 8.9, 9.5], "r²SCAN+rVV10": [-0.84, 0.62, 8.0, 8.9, 9.5], "optB88-vdW": [-0.71, 0.68, 7.4, 8.4, 9.1], "RPBE": [-0.63, 0.73, 6.8, 7.9, 8.7], "bonds_at_the_saddle": "N–H 1.39 Å", "log10_prefactor": 14.3}, {"step": "NHNH* → 2 NH*", "times": "7/2", "rev-vdW-DF2": [-1.05, 0.84, 5.3, 6.8, 7.8], "r²SCAN+rVV10": [-1.18, 0.91, 4.7, 6.2, 7.3], "optB88-vdW": [-1.01, 0.8, 5.8, 7.1, 8.1], "RPBE": [-0.93, 0.84, 5.4, 6.8, 7.8], "bonds_at_the_saddle": "N–N 2.06 Å", "log10_prefactor": 14.2}, {"step": "NH* → H* + N*", "times": "7", "rev-vdW-DF2": [0.2, 1.38, 0.4, 2.7, 4.3], "r²SCAN+rVV10": [0.18, 1.46, -0.4, 2.0, 3.8], "optB88-vdW": [0.23, 1.43, -0.1, 2.3, 4.0], "RPBE": [0.2, 1.39, 0.3, 2.6, 4.3], "bonds_at_the_saddle": "N–H 1.49 Å", "log10_prefactor": 14.9}, {"step": "C* + N* → CN*", "times": "7", "rev-vdW-DF2": [0.56, 2.21, -10.8, -6.7, -3.8], "r²SCAN+rVV10": [0.61, 2.33, -12.1, -7.8, -4.7], "optB88-vdW": [0.42, 2.18, -10.5, -6.5, -3.6], "RPBE": [0.42, 2.14, -10.1, -6.1, -3.3], "bonds_at_the_saddle": "C–N 1.87 Å", "log10_prefactor": 12.7}, {"step": "CN* + H* → HCN*", "times": "7", "rev-vdW-DF2": [0.09, 0.72, 5.1, 6.4, 7.4], "r²SCAN+rVV10": [0.23, 0.79, 4.3, 5.8, 6.9], "optB88-vdW": [0.06, 0.73, 4.9, 6.3, 7.3], "RPBE": [0.06, 0.72, 5.1, 6.4, 7.4], "bonds_at_the_saddle": "C–H 1.50 Å", "log10_prefactor": 12.7}, {"step": "HCN* → HCN(g)", "times": "7", "rev-vdW-DF2": [2.2, 2.2, -6.0, -2.0, 0.8], "r²SCAN+rVV10": [2.47, 2.47, -8.9, -4.4, -1.2], "optB88-vdW": [2.07, 2.07, -4.7, -0.9, 1.7], "RPBE": [1.39, 1.39, 2.6, 5.1, 6.8], "log10_prefactor": 17.3}, {"step": "2 H* → H2*, with no saddle by assumption", "times": "7/2", "values": "as above"}, {"step": "H2* → H2(g)", "times": "7/2", "values": "as above"}]}]}, "competing_reactions": {"fastest_steps_of_each_reactant_and_ligand": {"Rh(EtCp)(chd)*": [{"step": "Rh(EtCp)(chd)* + H* → Rh(chd)* + EtCpH*", "note": "Its top isn't a converged saddle, but is held where a learned potential's was.", "rev-vdW-DF2": [-2.09, 0.23, 11.5, 11.8, 12.1], "r²SCAN+rVV10": [-2.25, 0.23, 11.4, 11.8, 12.0], "optB88-vdW": [-2.1, 0.26, 11.1, 11.5, 11.8], "RPBE": [-1.21, 0.25, 11.2, 11.6, 11.9], "log10_prefactor": 13.8}, {"step": "Rh(EtCp)(chd)* → Rh(cyclo[C(CHCH3)CHCHCHCH])(chd)* + H*", "values": "as above"}, {"step": "Rh(EtCp)(chd)* → Rh(EtCp)* + chd*", "note": "Its top isn't a converged saddle, but is held where a learned potential's was.", "rev-vdW-DF2": [-2.67, 0.19, 10.8, 11.1, 11.3], "r²SCAN+rVV10": [-2.88, 0.2, 10.7, 11.0, 11.2], "optB88-vdW": [-2.7, 0.15, 11.2, 11.5, 11.6], "RPBE": [-2.22, 0.3, 9.7, 10.2, 10.5], "log10_prefactor": 12.8}, {"step": "Rh(EtCp)(chd)* → Rh(EtCp)(chd)(g)", "rev-vdW-DF2": [1.87, 1.87, -2.5, 1.0, 3.4], "r²SCAN+rVV10": [2.33, 2.33, -7.5, -3.1, -0.1], "optB88-vdW": [1.86, 1.86, -2.4, 1.0, 3.4], "RPBE": [-0.2, 0.0, 13.0, 13.1, 13.1], "log10_prefactor": 17.4}], "N2H4*": [{"step": "N2H4* → 2 NH2*", "rev-vdW-DF2": [-1.85, 0.42, 9.9, 10.6, 11.0], "r²SCAN+rVV10": [-2.01, 0.52, 8.8, 9.7, 10.3], "optB88-vdW": [-1.88, 0.37, 10.5, 11.0, 11.4], "RPBE": [-1.78, 0.36, 10.5, 11.0, 11.4], "bonds_at_the_saddle": "N–N 1.99 Å", "log10_prefactor": 14.2}, {"step": "N2H4* → NH2NH* + H*", "values": "as above"}, {"step": "N2H4* → N2H4(g)", "rev-vdW-DF2": [1.68, 1.68, 0.0, 3.0, 5.0], "r²SCAN+rVV10": [1.89, 1.89, -2.2, 1.1, 3.4], "optB88-vdW": [1.65, 1.65, 0.3, 3.2, 5.2], "RPBE": [0.76, 0.76, 9.9, 11.1, 11.9], "log10_prefactor": 17.7}], "(EtCp)*": [{"step": "(EtCp)* → cyclo[C(CHCH3)CHCHCHCH]* + H*", "rev-vdW-DF2": [-0.44, 0.23, 11.0, 11.3, 11.4], "r²SCAN+rVV10": [-0.57, 0.17, 11.7, 11.8, 11.9], "optB88-vdW": [-0.4, 0.3, 10.3, 10.6, 10.9], "RPBE": [-0.15, 0.46, 8.5, 9.2, 9.7], "bonds_at_the_saddle": "C–H 1.39 Å", "log10_prefactor": 13.2}], "chd*": [{"step": "chd* → cyclo[CH2CHCHCHCHCH]* + H*", "rev-vdW-DF2": [-0.64, 0.18, 12.1, 12.3, 12.4], "r²SCAN+rVV10": [-0.72, 0.16, 12.3, 12.5, 12.6], "optB88-vdW": [-0.59, 0.25, 11.3, 11.6, 11.9], "RPBE": [-0.49, 0.29, 10.9, 11.3, 11.6], "bonds_at_the_saddle": "C–H 1.44 Å", "log10_prefactor": 13.9}, {"step": "chd* → chd(g)", "rev-vdW-DF2": [2.68, 2.68, -10.4, -5.4, -2.0], "r²SCAN+rVV10": [3.12, 3.12, -15.1, -9.3, -5.3], "optB88-vdW": [2.59, 2.59, -9.4, -4.6, -1.3], "RPBE": [1.02, 1.02, 7.3, 9.2, 10.5], "log10_prefactor": 18.1}]}, "the_precursor_alone": {"about": "One dose and purge of the precursor on the clean face at 400 °C, in rev-vdW-DF2's simulation.", "gases_given_off_less_taken_up_per_nm2": {"H2(g)": 10, "Rh(EtCp)(chd)(g)": -2.0, "C6H6(g)": 1.8}, "left_on_each_nm2": {"C*": 7.5, "CCHCHCC*": 1.3, "CCCHCHCC*": 0.18, "CCHCHC*": 0.08}, "one_of_its_routes": "Rh(EtCp)(chd)(g) → Rh(s) + C6H6(g) + CCHCHCC* + 9/2 H2(g) + 2 C*", "steps": [{"step": "Rh(EtCp)(chd)(g) → Rh(EtCp)(chd)*", "values": "as above"}, {"step": "Rh(EtCp)(chd)* → Rh(cyclo[C(CHCH3)CHCHCHCH])(chd)* + H*", "values": "as above"}, {"step": "Rh(cyclo[C(CHCH3)CHCHCHCH])(chd)* → Rh(chd)* + cyclo[C(CHCH3)CHCHCHCH]*", "values": "as above"}, {"step": "Rh(chd)* → Rh(cyclo[CH2CHCHCHCHCH])* + H*", "values": "as above"}, {"step": "Rh(cyclo[CH2CHCHCHCHCH])* → Rh* + cyclo[CH2CHCHCHCHCH]*", "values": "as above"}, {"step": "cyclo[C(CHCH3)CHCHCHCH]* → cyclo[C(CHCH2)CHCHCHCH]* + H*", "values": "as above"}, {"step": "cyclo[C(CHCH2)CHCHCHCH]* → cyclo[C(CHCH)CHCHCHCH]* + H*", "values": "as above"}, {"step": "cyclo[C(CHCH)CHCHCHCH]* → CHCHCHCHCCHCH*", "values": "as above"}, {"step": "cyclo[CH2CHCHCHCHCH]* → C6H6* + H*", "values": "as above"}, {"step": "CHCHCHCHCCHCH* → CHCHCCHCHCHC* + H*", "values": "as above"}, {"step": "CHCHCCHCHCHC* → CCHCHCHC* + C2H2*", "values": "as above"}, {"step": "C6H6* → C6H6(g)", "values": "as above"}, {"step": "CCHCHCHC* → CHCHCHC* + C*", "values": "as above"}, {"step": "CHCHCHC* → CCHCHC* + H*", "values": "as above"}, {"step": "C2H2* → CHC* + H*", "values": "as above"}, {"step": "CHC* → C2* + H*", "values": "as above"}, {"step": "C2* → 2 C*", "values": "as above"}, {"step": "CCHCHC* + C* → CCHCHCC*", "rev-vdW-DF2": [1.08, 1.94, -7.7, -4.1, -1.5], "r²SCAN+rVV10": [1.31, 2.1, -9.3, -5.5, -2.7], "optB88-vdW": [0.9, 1.89, -7.1, -3.6, -1.1], "RPBE": [0.89, 1.88, -7.0, -3.5, -1.1], "bonds_at_the_saddle": "C–C 1.81 Å", "log10_prefactor": 13.0}, {"step": "2 H* → H2*, with no saddle by assumption", "times": "9/2", "values": "as above"}, {"step": "H2* → H2(g)", "times": "9/2", "values": "as above"}, {"step": "Rh* → Rh(s)", "values": "as above"}]}, "by_thermodynamics": {"about": "Each reactant's most favourable overall reaction by itself or with the film, whatever its rate, among the calculated solids and this network's gases, by rev-vdW-DF2's free energy at 300 °C.", "Rh(EtCp)(chd)": {"reaction": "Rh(EtCp)(chd)(g) → Rh(s) + 35/4 C(s) + 17/4 CH4(g)", "electronic energy, and free energy at 200, 300 and 400 °C with each gas at 1 bar, in eV": {"rev-vdW-DF2": [-5.1, -7.24, -7.64, -8.02], "r²SCAN+rVV10": [-5.25, -7.4, -7.79, -8.17], "optB88-vdW": [-5.29, -7.44, -7.83, -8.21], "RPBE": [-4.25, -6.39, -6.79, -7.17]}, "agreement": "The functionals agree on the sign at 300 °C, where they differ by up to 1.04 eV, or 14% of its mean size."}, "N2H4": {"reaction": "N2H4(g) → 2 H2(g) + N2(g)", "electronic energy, and free energy at 200, 300 and 400 °C with each gas at 1 bar, in eV": {"rev-vdW-DF2": [-0.21, -1.88, -2.13, -2.38], "r²SCAN+rVV10": [-0.06, -1.73, -1.98, -2.23], "optB88-vdW": [-0.34, -2.0, -2.25, -2.51], "RPBE": [-0.4, -2.07, -2.32, -2.57]}, "agreement": "The functionals agree on the sign at 300 °C, where they differ by up to 0.34 eV, or 16% of its mean size."}}, "decomposition_in_the_gas": {"method": "Single points in Gaussian bases in our DFT code, on PBE0-D3(BJ) structures, for the single steps that a search with the learned potential OrbMol-v2 found likeliest. Saddles have transition-state theory's rates, and bonds that break without one a ceiling, from rejoining at every collision. The rates are for 10 Pa of the vapour in 100 Pa of N2, and are forward ones alone, so less is lost where the products rejoin. Surfaces, chains and routes of several steps aren't counted, and can be far faster. Against 5 measured rates of silanes' and aluminium alkyls' eliminations at high pressure, the rates were off by a mean factor of 18.1 in ωB97M-V, 19.8 in PBE0-D3(BJ) and 86.0 in r²SCAN-D4. As free-energy barriers, in ωB97M-V, 8 differences between them of over 0.2 eV (0.68 on average) were 29% off, and 100% had the right sign. So ωB97M-V missed our pass mark (tenfold, with differences under 50% off and 85% right in sign). No transition metal's rate was checked, nor the slowing at low pressure. These rates aren't in the simulation.", "Rh(EtCp)(chd)": {"fastest_at_400_°C": "Rh(EtCp)(chd) → Rh(EtCp) + chd", "doubts": ["A cyclic diene can pass its hydrogens to the metal and on to another ligand, or lose them as H2, in several steps, which the total lacks.", "Some of these results are doubtful; see the notes after them."], "log10 of a ceiling on the calculated channels' forward rate per second at 200, 300 and 400 °C": {"ωB97M-V": [-13.1, -7.1, -2.9], "PBE0-D3(BJ)": [-15.3, -8.9, -4.4], "r²SCAN-D4": [-17.5, -10.7, -6.0], "ωB97M(2)": [-20.3, -13.0, -7.9], "CCSD(T)": [-18.8, -11.8, -6.9]}, "notes_on_the_results": {"doubts": ["The fastest channel, Rh(EtCp)(chd) → Rh(EtCp) + chd, needs a change of spin, so its real rate may be lower by many powers of ten.", "ωB97M-V's energy of Rh(EtCp)(chd) → Rh(EtCp) + chd is 52 kJ/mol below CCSD(T)'s 373 (both electronic), so the main value is unsure."]}}, "N2H4": {"fastest_at_400_°C": "N2H4 → 2 NH2", "doubts": ["The total lacks N2H4 → NHNH + H2, which has no rate but may be faster."], "log10 of a ceiling on the calculated channels' forward rate per second at 200, 300 and 400 °C": {"ωB97M-V": [-16.7, -11.6, -8.0], "PBE0-D3(BJ)": [-16.1, -11.1, -7.6], "r²SCAN-D4": [-13.5, -9.0, -5.9], "ωB97M(2)": [-16.8, -11.7, -8.1], "CCSD(T)": [-15.6, -10.7, -7.3]}}}}, "simulated_growth": {"about": "Simulated every 25 °C. Growth is the metal's atoms a nm² in the last cycle, and counts from 0.15. It's unlimited, as in chemical vapour deposition, if it's over 30 or if a dose of the precursor by itself still deposits over a quarter as much after 200 to 1,900 s of it, on the shared steps, which lack any traps or routes that this cycle's add. That deposit may then still be changing, by tenfold or more. What one reactant deposits otherwise is named at about that share, and etching is a net loss of the metal. Such rates assume an endless supply of gas. Self-limited growth needn't be saturated, since the cycle may clear the residues that stop a reactant by itself. A window is where growth is self-limited, the metal's share of the deposit is within 9 at.% of the film's, the precursor doesn't go on depositing with its residues, and no foreign solid is named. One is named only if it's favoured at the end of every dose (in unlimited growth, of the precursor's), among the elements and the incomplete set of compounds, nearly all binary, that were calculated. The face also has to hold over one atom a nm² of each of its foreign elements, even if only in whole ligands, so a solid may be favoured within a window too. Of several, the one that gains most for each of its atoms is named, though another may be more stable. Where the cycles swing, and no solid passes that test in all of them, one that passes it in over half of them is named. All four functionals put every checked deposition from a halide, a carbonyl or RuO4 too far uphill, by about half of its enthalpy's mean size, so a lack of growth, or etching, may be false even where they agree.", "doubt": "The precursor's carbon has no sink in the model's main runs, so any that stays shuts the face, and limits the growth by assumption. A lack of deposition by the precursor alone, or a window's upper end, is therefore no sign that it's stable. In the other limit, if its carbon can also become graphite with no barrier, which may be too easy, the precursor alone first goes on depositing at 275 °C in rev-vdW-DF2. Only bare C atoms and chains become graphite, so any other fragments can jam the face, and delay that by over 100 K. At 400 °C in rev-vdW-DF2; 425 °C in optB88-vdW the cycles don't settle, but swing, and their mean is given. Such swings need the model's uniform layer, and may not be real. Whether rev-vdW-DF2 has a window rests on which adsorbates are assumed to crowd each other.", "rev-vdW-DF2": {"outcomes": {"50 °C": "no growth of Rh", "75 to 375 °C": "no growth of Rh, with solid C favoured", "400 to 650 °C": "self-limited growth"}, "°C": [100, 150, 200, 250, 300, 350, 400], "Rh in a cycle": [0, 0, 0, 0, 0, 0.027, 0.44], "Rh from the precursor alone, with no sink for its carbon": [0, 0, 0, 0, 0, 0, 0], "Rh from the precursor alone, if its residues can form solids, and its carbon graphite, with no barrier": [0, 0, 0.0051, 0.0054, 3.4, 6.0, 91], "where_the_layer_swings_from_cycle_to_cycle_so_that_the_last_ones'_mean_is_given": "400 °C", "C left in broken ligands by its first dose": [19, 19, 19, 19, 18, 17, 16], "at_375_°C_where_the_cycles_give_no_growth": {"left_on_each_nm2": {"C*": 5.7, "N*": 5.3, "CCHCHCC*": 1.1, "CCHCHC*": 0.66}, "most_limiting_step": "C* + N* → CN*, in the dose and purge of N2H4. Its barrier on the bare face is 2.21 eV. Made ten times faster both ways, it raises the growth a few cycles later from 0.092 to 1.2, the most of 43 tried that pile up no residue. Over the last 20 of 200 more cycles the mean growth is 1.2 with that haste, and 0.092 without."}}, "r²SCAN+rVV10": {"outcomes": {"50 to 75 °C": "no growth of Rh", "100 to 400 °C": "no growth of Rh, with solid C favoured", "425 °C": "self-limited growth, with solid C favoured", "450 to 650 °C": "self-limited growth"}, "°C": [100, 150, 200, 250, 300, 350, 400], "Rh in a cycle": [0, 0, 0, 0, 0, 0.021, 0.12], "Rh from the precursor alone, with no sink for its carbon": [0, 0, 0, 0, 0, 0, 0], "Rh from the precursor alone, if its residues can form solids, and its carbon graphite, with no barrier": [0, 0, 0.0057, 0, 0.012, 3.5, 4.3], "C left in broken ligands by its first dose": [21, 21, 22, 20, 19, 18, 16], "at_400_°C_where_the_cycles_give_no_growth": {"left_on_each_nm2": {"C*": 9.3, "N*": 6.1, "CCHCHC*": 0.56, "CCHCHCC*": 0.21}, "most_limiting_step": "C* + N* → CN*, in the dose and purge of N2H4. Its barrier on the bare face is 2.33 eV. Made ten times faster both ways, it raises the growth a few cycles later from 0.12 to 1.2, the most of 46 tried that pile up no residue. Over the last 20 of 200 more cycles the mean growth is 1.2 with that haste, and 0.12 without."}}, "optB88-vdW": {"outcomes": {"50 °C": "no growth of Rh", "75 to 375 °C": "no growth of Rh, with solid C favoured", "400 °C": "self-limited growth, with solid C favoured", "425 to 650 °C": "self-limited growth"}, "°C": [100, 150, 200, 250, 300, 350, 400], "Rh in a cycle": [0, 0, 0, 0, 0, 0.0099, 0.16], "Rh from the precursor alone, with no sink for its carbon": [0, 0, 0, 0, 0, 0, 0], "Rh from the precursor alone, if its residues can form solids, and its carbon graphite, with no barrier": [0, 0, 0.0068, 0, 3.7, 5.2, 60], "where_the_layer_swings_from_cycle_to_cycle_so_that_the_last_ones'_mean_is_given": "425 °C", "C left in broken ligands by its first dose": [19, 19, 19, 19, 19, 18, 18], "at_375_°C_where_the_cycles_give_no_growth": {"left_on_each_nm2": {"N*": 3.2, "C*": 2.9, "CCHCHCC*": 2.8, "CCHCHC*": 0.37}, "most_limiting_step": "C* + N* → CN*, in the dose and purge of N2H4. Its barrier on the bare face is 2.18 eV. Made ten times faster both ways, it raises the growth a few cycles later from 0.044 to 0.31, the most of 44 tried that pile up no residue. Over the last 20 of 200 more cycles the mean growth is 0.96 with that haste, and 0.044 without."}}, "RPBE": {"outcomes": {"50 to 650 °C": "no growth of Rh"}, "°C": [100, 150, 200, 250, 300, 350, 400], "Rh in a cycle": [0, 0, 0, 0, 0, 0, 0], "Rh from the precursor alone, with no sink for its carbon": [0, 0, 0, 0, 0, 0, 0], "Rh from the precursor alone, if its residues can form solids, and its carbon graphite, with no barrier": [0, 0, 0, 0, 0, 0, 0], "C left in broken ligands by its first dose": [0, 0, 0, 0, 0, 0.0074, 0.014], "at_400_°C_where_the_cycles_give_no_growth": {"left_on_each_nm2": {"N*": 1.0, "C*": 0.55}}}, "rev-vdW-DF2, if every adsorbate crowds every other": {"50 to 400 °C": "no growth of Rh, with solid C favoured", "425 to 450 °C": "self-limited growth, with solid C favoured", "475 to 650 °C": "self-limited growth"}}, "one_simulated_cycle": {"about": "The mean of the last 32 of the 100 cycles, which swing, of rev-vdW-DF2's simulation at 400 °C, on each nm². Only the largest amounts are given.", "doses": [{"dose": "Rh(EtCp)(chd)", "gases_given_off_less_taken_up": {"H2(g)": 2.2, "N2(g)": 0.46, "Rh(EtCp)(chd)(g)": -0.44, "C6H6(g)": 0.42}, "left_after_its_purge": {"C*": 8.7, "N*": 2.7, "CCHCHCC*": 0.15, "CCHCHC*": 0.059}}, {"dose": "N2H4", "gases_given_off_less_taken_up": {"H2(g)": 180000, "N2H4(g)": -88000, "N2(g)": 88000, "NH3(g)": 49, "HCN(g)": 3.1, "NHNH(g)": 0.062}, "left_after_its_purge": {"C*": 6.6, "N*": 3.6}}]}, "simulated_window_up_to_400_°C": {"rev-vdW-DF2": "400 °C", "r²SCAN+rVV10": "none", "optB88-vdW": "none", "RPBE": "none", "agreement": "The functionals disagree on whether there is one.", "rev-vdW-DF2, if every adsorbate crowds every other": "none", "what the precursor's own deposition leaves of each window if its carbon can also become graphite with no barrier": {"rev-vdW-DF2": "none"}, "caveat": "Within rev-vdW-DF2's window, a long dose of the precursor by itself favours solid C. It might go on decomposing on that solid, which the model can't show, so a real window may end far lower.", "solids_within_a_cycle": "At 400 °C, in most or all of the last cycles, rev-vdW-DF2 favours solid C after Rh(EtCp)(chd), by 0.67 eV an atom. The model keeps such atoms on top, for another dose to remove, so a real film may be less pure, or that solid.", "self-limited growth, without the window's other conditions": {"rev-vdW-DF2": "400 °C", "r²SCAN+rVV10": "none", "optB88-vdW": "400 °C", "RPBE": "none"}}}